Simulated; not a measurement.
{"formula": "ScAl3C3", "space_group": "P6_3/mmc", "property": "Bader charges", "method": {"name": "r²SCAN, with Bader's analysis of the density", "program": "our DFT code", "known_error": "In our tests on over 100 crystals, our DFT code's and VASP's mean charges of an element differed by 0.01 e in the median, and by about 0.3 e at most, in perchlorates, where our DFT code's match a calculation with all the electrons."}, "notes": ["Sites are numbered by element in the order of the structure's list, and are given only where an element's atoms differ by 0.05 e or more.", "A Bader charge is not an oxidation state: in a salt it's usually smaller, and in an alloy it also counts how the atoms share the space.", "Our own script averages the atoms' charges, and gives any maximum of the density on a bond between two like atoms of a non-metal or metalloid to those atoms.", "The remaining notes are on the crystal's structure and ground state.", "In an intermetallic compound, boride, carbide or silicide of a transition metal, the gap in r²SCAN can be too wide as well as too narrow."], "structure": {"cell": {"a": 3.346, "c": 16.722}, "sites": [["Sc", "2a", 0, 0, 0], ["Al", "2c", "1/3", "2/3", 0.25], ["Al", "4f", "1/3", "2/3", 0.6295], ["C", "2d", "1/3", "2/3", 0.75], ["C", "4f", "1/3", "2/3", 0.0869]], "relaxed_in": "r²SCAN", "starting_structure": "a calculated one from the Materials Project"}, "values": {"mean_charges_e": {"Sc": 1.78, "Al": 2.36, "C": -2.96}, "charges_of_unlike_sites_e": {"C1": -3.24, "C2": -2.81}, "mean_basin_volumes_Å3": {"Sc": 9.3, "Al": 4.3, "C": 19.7}}, "ground_state": {"method": "r²SCAN", "program": "our DFT code", "energy_above_hull_meV_per_atom": 0, "magnetic_order": "none"}, "notes_on_the_results": {"notes": ["The remaining notes are on the crystal's structure and ground state.", "The crystal's relaxation began in space group P6_3mc with 14 atoms in the primitive cell, and ended within 0.03 Å of the higher symmetry of space group P6_3/mmc."]}, "run_times": {"this_property": ["Our DFT code, r²SCAN single point with Bader charges (14 atoms, 363 k-points): 19 s on 4 vCPUs (AMD EPYC)."]}}